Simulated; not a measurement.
{"formula": "Y6In2N", "space_group": "Fm-3m", "property": "plasma frequency and Fermi velocity", "method": {"name": "r²SCAN", "program": "The DFT code and BoltzTraP2 26.3.1", "known_error": "In our tests on 28 metals, its plasma frequencies missed the measured ones by 13% in the median and were mostly too high, most of all in the magnets Fe and FeSn, at 1.7 and 2.6 times the measured."}, "notes": ["BoltzTraP2 interpolated the bands from 45 irreducible k-points. The sums over the Fermi surface are at 300 K, without spin–orbit coupling. The plasma frequency is Drude's, unscreened. All electrons are taken to have one mean free path λ, which isn't calculated. Correlations that make electrons heavier are left out.", "These are the figures of the magnetic order that is given, and can change much with that order."], "caution": "The crystal's structure or ground state is in some doubt; see the notes after the results.", "structure": {"cell": {"a": 9.72}, "sites": [["Y", "24e", 0.244, 0, 0], ["In", "8c", 0.25, 0.25, 0.25], ["N", "4a", 0, 0, 0]], "relaxed_in": "r²SCAN", "starting_structure": "a calculated one from the Alexandria database"}, "values": {"plasma_frequency_eV": 2.45, "rms_fermi_velocity_1e5_m_per_s": 2.64, "resistivity_times_mean_free_path_1e-16_ohm_m2": 23.8, "spin_polarisation_of_current_percent": 2}, "ground_state": {"method": "r²SCAN", "program": "dft", "energy_above_hull_meV_per_atom": 61, "magnetic_order": "ferromagnetic", "kind_of_order_is_decided_in_this_method": false}, "notes_on_the_results": {"notes": ["The mean plasma frequency is 1.75 eV for the majority spin and 1.71 eV for the minority spin, which add in squares. In these sums the two spins have 0.34 and 0.50 states per eV and atom, with root-mean-square velocities of 2.98 and 2.39 × 10⁵ m/s. With one relaxation time, the current's spin polarisation is 2%, in favour of the majority spin.", "The remaining notes are on the crystal's structure and ground state.", "DFT often gives a metal weak moments that the real one lacks, so this one's may not be real."]}, "run_times": {"this_property": ["r²SCAN single point with band energies (9 atoms, 7×7×7 k-mesh, bands at 20 k-points, spin-polarised): 20 s on 4 vCPUs (AMD EPYC).", "r²SCAN single point with band energies, 2 runs (9 atoms, 7×7×7 k-mesh, spin-polarised): 9 s (bands at 45 k-points) and 26 s (bands at 320 k-points) on 16 vCPUs (AMD EPYC).", "BoltzTraP2, band interpolation and Boltzmann transport, 2 runs (9 atoms, 10 bands): 4 s (20 irreducible k-points) and 4 s (45 irreducible k-points) on 4 vCPUs (Intel Xeon).", "Together these used 11 vCPU-minutes."]}}